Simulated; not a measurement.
{"formula": "Sr3Sc(BO3)3", "space_group": "R-3", "property": "electric field gradients and quadrupole couplings", "method": {"name": "r²SCAN", "program": "dft", "known_error": "In our tests on 74 crystals, 83 quadrupole couplings of various elements lay typically 10% from the measured ones, and within 25% four times in five, though small ones can be far off."}, "notes": ["The gradients are for atoms at rest. Vzz is the tensor's principal value of largest size. A coupling is the size of eQVzz/h, for the isotope's tabulated quadrupole moment Q (Stone, IAEA, INDC(NDS)-0833, 2021). A site's number counts its element's sites in the structure's order.", "The remaining notes are on the crystal's structure and ground state.", "The gap in r²SCAN is typically 20 to 30% too narrow, by our tests."], "structure": {"cell": {"a": 12.121, "c": 9.193}, "sites": [["Sr", "18f", 0.0404, 0.4709, 0.3088], ["Sc", "3a", 0, 0, 0], ["Sc", "3b", 0, 0, 0.5], ["B", "18f", 0.0569, 0.1931, 0.2334], ["O", "18f", 0.0057, 0.2644, 0.1859], ["O", "18f", 0.0339, 0.8789, 0.1394], ["O", "18f", 0.0528, 0.1645, 0.3799]], "relaxed_in": "r²SCAN", "starting_structure": "a measured one from the Crystallography Open Database"}, "values": {"sites": {"Sr": {"Vzz_1e21_V_per_m2": -4.53, "asymmetry": 0.48, "isotope": "87Sr", "quadrupole_coupling_size_MHz": 33.4, "highest_NQR_line_MHz": 5.47}, "Sc1": {"Vzz_1e21_V_per_m2": -1.19, "asymmetry": 0.0, "isotope": "45Sc", "quadrupole_coupling_size_MHz": 6.35, "highest_NQR_line_MHz": 1.36}, "Sc2": {"Vzz_1e21_V_per_m2": 1.12, "asymmetry": 0.0, "isotope": "45Sc", "quadrupole_coupling_size_MHz": 5.98, "highest_NQR_line_MHz": 1.28}, "B": {"Vzz_1e21_V_per_m2": 2.71, "asymmetry": 0.17, "Vzz_axis": "at 89° to its shortest bond (to O)", "isotope": "11B", "quadrupole_coupling_size_MHz": 2.65, "highest_NQR_line_MHz": 1.33}, "O1": {"Vzz_1e21_V_per_m2": -6.25, "asymmetry": 0.44, "isotope": "17O", "quadrupole_coupling_size_MHz": 3.87, "highest_NQR_line_MHz": 1.12}, "O2": {"Vzz_1e21_V_per_m2": -5.97, "asymmetry": 0.75, "isotope": "17O", "quadrupole_coupling_size_MHz": 3.7, "highest_NQR_line_MHz": 1.02}, "O3": {"Vzz_1e21_V_per_m2": -5.65, "asymmetry": 0.77, "isotope": "17O", "quadrupole_coupling_size_MHz": 3.5, "highest_NQR_line_MHz": 0.962}}}, "ground_state": {"method": "r²SCAN", "program": "dft", "energy_above_hull_meV_per_atom": 0, "magnetic_order": "none"}, "notes_on_the_results": {"notes": ["By Löwdin's projections, B's p orbital along the axis of Vzz holds 0.55 electrons, and the two across it 0.65 each on average. These counts move charge from anions to cations, so they compare only between sites with like neighbours, and to about 0.03 electron. So small an imbalance says little about the gradient."]}, "run_times": {"this_property": ["r²SCAN single point with electric field gradients (32 atoms, 100 k-points): 5 s on 16 vCPUs (AMD EPYC).", "r²SCAN single point (32 atoms, 100 k-points): 7 s on 16 vCPUs (AMD EPYC).", "Together these used 3.2 vCPU-minutes."]}}